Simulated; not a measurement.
{"formula": "YZnNpO6", "space_group": "P-31c", "property": "relaxed structure and formation energy", "method": {"name": "r²SCAN", "program": "dft", "known_error": "On compounds of Pa to Cm in our tests, with or without rVV10, it missed over 50 measured formation enthalpies by 0.07 to 0.08 eV per atom and 147 volumes by 2.2% on average."}, "notes": ["A learned potential took the relaxation's first steps, and DFT finished it. No distortion of lower symmetry was looked for, except any that an order of spins or orbitals brings, so the crystal may be unstable against one.", "The values with spin–orbit coupling rest on a further run, with no atom moved. All the others leave it out. With Pa to Cm we haven't tested the coupling's effect on the formation energy against measurement, and it can differ much between functionals and between programs.", "The hull is built from a list of measured and predicted phases of these elements, in the same method. Most of those were relaxed by a learned potential and then loosely by DFT, which in a few left the potential's cell as it was.", "In our tests the cohesive energies of 22 transition metals missed by 0.4 eV per atom on average, and a compound carries its elements' errors in proportion.", "In our tests the cohesive energies of Th to Cm missed by up to 1 eV per atom.", "Our list of phases has no other structure of this formula, so none was compared.", "Neptunium has no stable isotope, so this crystal is radioactive.", "Where empty 5f levels set the gap, that in r²SCAN can be far narrower than a hybrid functional's, and we haven't tested it against measurement.", "With spin–orbit coupling a gap in r²SCAN is usually too narrow, so it needn't be nearer the real one than the gap without."], "structure": {"cell": {"a": 5.301, "c": 9.853}, "sites": [["Y", "2b", 0, 0, 0], ["Zn", "2c", "1/3", "2/3", 0.25], ["Np", "2d", "2/3", "1/3", 0.25], ["O", "12i", 0.0128, 0.355, 0.6365]], "relaxed_in": "r²SCAN", "before_relaxation": {"source": "a calculated one from the Alexandria database", "space_group": "P-31c", "cell": {"a": 5.357, "c": 9.968}, "sites": [["Y", "2b", 0, 0, 0], ["Zn", "2c", "1/3", "2/3", 0.25], ["Np", "2d", "2/3", "1/3", 0.25], ["O", "12i", 0.0153, 0.3553, 0.6363]]}}, "values": {"formation_energy_eV_per_atom": -2.733, "energy_above_hull_meV_per_atom": 68, "cohesive_energy_eV_per_atom": 5.73, "band_gap_eV": 1.1, "gap_is_direct": false, "least_direct_gap_eV": 1.12, "density_g_per_cm3": 6.75, "volume_Å3_per_atom": 13.32, "magnetic_order": "none", "formation_energy_with_spin_orbit_eV_per_atom": -2.78, "band_gap_with_spin_orbit_eV": 0.9, "least_direct_gap_with_spin_orbit_eV": 0.93, "dimensions_of_bonding": 3, "is_polar": false, "nearest_neighbours_Å": {"Np–O": 2.02, "Zn–O": 2.1, "Y–O": 2.29}, "neighbours": {"Y": "6 O at 2.29 Å [YO₆ octahedron]", "Zn": "6 O at 2.10 Å [ZnO₆ octahedron, angles 82 to 94°]", "Np": "6 O at 2.02 Å [NpO₆ octahedron]", "O": "1 Np at 2.02 Å, 1 Zn at 2.10 Å and 1 Y at 2.29 Å"}, "shortest_distances_of_other_pairs_Å": {"Zn–Np": 3.06, "Y–Zn": 3.93, "Y–Np": 3.93}, "lowest_mixture_of_other_formulas": [{"formula": "Y2NpO6", "space_group": "P4_2/mnm", "share_of_atoms": 0.5, "formation_energy_eV_per_atom": -3.552, "structure_is_from": "Alexandria"}, {"formula": "NpO3", "space_group": "I4/mcm", "share_of_atoms": 0.222, "formation_energy_eV_per_atom": -2.971, "structure_is_by_analogy": true}, {"formula": "ZnO", "space_group": "P6_3mc", "share_of_atoms": 0.222, "formation_energy_eV_per_atom": -1.636, "structure_is_from": "the Materials Project"}, {"formula": "O2", "space_group": "C2/m", "share_of_atoms": 0.056, "formation_energy_eV_per_atom": -0.028, "structure_is_from": "the Materials Project"}], "energy_above_that_mixture_meV_per_atom": 68}, "notes_on_the_results": {"notes": ["Through its 6 O, Y shares corners with 6 Zn and 6 Np. Through its 6 O, Zn shares edges with 3 Np, and corners with 6 Y. Through its 6 O, Np shares edges with 3 Zn, and corners with 6 Y.", "The formation energy is relative to hcp Y (ferromagnetic in r²SCAN, unlike the real metal; the moments lower that metal by about 40 meV per Y atom), hcp Zn, α-Np and O₂ molecules.", "No moments survive from a start with parallel spins.", "The band gap is indirect, from a point near k = (0.33, 0.33, 0.15) to Γ. The least direct gap lies at a point near k = (0.33, 0.33, 0.15). Here k is in the reciprocal axes of the conventional cell."]}, "run_times": {"relaxation_and_ground_state": ["The learned potential PET-OMat, first guess at the structure, which DFT may not use (18 atoms): 8 s on 4 vCPUs (Intel Xeon).", "r²SCAN single point, 3 runs (18 atoms): from 11 s (32 k-points) to 38 s (48 k-points, spin-polarised) on 4 vCPUs (Intel Xeon), summing to 68 s.", "r²SCAN single point (18 atoms, 48 k-points, spin-polarised): 20 s on 16 vCPUs (AMD EPYC).", "r²SCAN relaxation (18 atoms, 48 k-points, 5 steps): 65 s on 4 vCPUs (Intel Xeon).", "r²SCAN single point with band energies (18 atoms, 48 k-points, bands at 52 k-points): 8 s on 16 vCPUs (Intel Xeon).", "r²SCAN single point with band energies, 2 runs (18 atoms, 48 k-points): 23 s (bands at 42 k-points) and 27 s (bands at 40 k-points) on 4 vCPUs (Intel Xeon).", "r²SCAN+SOC single point with band energies, 2 runs (18 atoms, 32 k-points): 43 s (bands at 11 k-points) and 4.5 min (with a search for the band edges over many further k-points) on 16 vCPUs (Intel Xeon).", "Together these used 1.7 vCPU-hours."]}}